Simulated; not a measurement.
{"formula": "Ge3N4", "space_group": "P31c", "property": "large polarons", "method": {"name": "r²SCAN, by Fröhlich's model and Feynman's solution of it, from the band masses, the Born charges and the vibrations at Γ", "program": "dft", "known_error": "In our tests on six simple semiconductors and halides, the electrons' coupling lay within 20% of the value that follows from measurements in five (listed by Devreese, arXiv:cond-mat/0004497) and was half of it in CuCl (whose measured phonon we took from memory), and holes, edges of d or f bands and compounds of Pb, Bi or Po weren't tested."}, "notes": ["Masses are in electron masses, at the polar phonons' energy from each band edge, and α is the Fröhlich coupling. The model leaves out short-range forces, which can trap a carrier whatever its α.", "The remaining notes are on the crystal's structure and ground state.", "The gap in r²SCAN is typically 20 to 30% too narrow, by our tests."], "values": {"electron_frohlich_coupling": 0.682, "electron_polaron_binding_meV": 56, "electron_polaron_mass_m_e": 0.3, "hole_frohlich_coupling": null, "hole_polaron_binding_meV": null, "hole_polaron_mass_m_e": null, "mean_longitudinal_polar_phonon_meV": 82}, "structure": {"cell": {"a": 8.215, "c": 5.939}, "sites": [["Ge", "6c", 0.0823, 0.5115, 0], ["Ge", "6c", 0.0859, 0.8326, 0.2963], ["N", "2a", 0, 0, 0.2971], ["N", "2b", "1/3", "2/3", 0.9391], ["N", "6c", 0.0032, 0.6835, 0.0427], ["N", "6c", 0.0447, 0.3885, 0.2722]], "relaxed_in": "r²SCAN", "starting_structure": "a calculated one from the Materials Project"}, "ground_state": {"method": "r²SCAN", "program": "dft", "energy_above_hull_meV_per_atom": 0, "magnetic_order": "none"}, "notes_on_the_results": {"notes": ["ε∞ is 4.78 and ε₀ is 9.16, and 1/ε∞ − 1/ε₀, as a mean over directions, is 0.100. The longitudinal polar modes that screen most lie between 40 and 113 meV.", "Electrons, at Γ: the conductivity mass is 0.26, and α uses ⟨√m⟩² = 0.26. Summed over the polar modes, α is 0.68, and with a mean phonon of 82 meV the length √(ħ/2mω) is 13.3 Å. The polaron is bound by 56.4 meV, and its mass is 0.30.", "Holes, at M: the conductivity mass is 1.0, and α uses ⟨√m⟩² = 3.3. Summed over the polar modes, α is 2.42, and with a mean phonon of 82 meV the length √(ħ/2mω) is 3.7 Å. That is only a few atomic spacings, so the model's values are rough, and the carrier may well trap itself and hop. The polaron is bound by 206 meV, and its mass is 2.0. With the band's anisotropy, the coupling is taken to add to the polaron's mass as α = 3.28 would in a round band. By direction and band, the masses run from about 0.51 to 78 or more, so one mass stands for them only roughly. None of these numbers for the holes counts as a value, since in some directions their band turns back short of the energy at which its mass is fitted, which can make the conductivity mass several times too light."]}, "run_times": {"this_property": ["r²SCAN DFPT Γ-point phonons, permittivity and Born charges with their ground state (28 atoms, 80 k-points, 96-point k-mesh for the field's response in a reduced basis): 41 min on 16 vCPUs (AMD EPYC).", "r²SCAN single point with band energies, 2 runs (28 atoms, 36 k-points): 26 s (bands at 98 k-points) and 37 s (bands at 56 k-points) on 16 vCPUs.", "Together these used 11 vCPU-hours."]}}